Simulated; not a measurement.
{"formula": "Ca2ScNi9", "space_group": "R-3m", "property": "plasma frequency and Fermi velocity", "method": {"name": "r²SCAN", "program": "The DFT code and BoltzTraP2 26.3.1", "known_error": "In our tests on 28 metals, its plasma frequencies missed the measured ones by 13% in the median and were mostly too high, most of all in the magnets Fe and FeSn, at 1.7 and 2.6 times the measured."}, "notes": ["BoltzTraP2 interpolated the bands from 396 irreducible k-points. The sums over the Fermi surface are at 300 K, without spin–orbit coupling. The plasma frequency is Drude's, unscreened. All electrons are taken to have one mean free path λ, which isn't calculated. Correlations that make electrons heavier are left out.", "These are the figures of the magnetic order that is given, and can change much with that order."], "caution": "The crystal's structure or ground state is in some doubt; see the notes after the results.", "values": {"plasma_frequency_eV": 3.17, "rms_fermi_velocity_1e5_m_per_s": 2.88, "resistivity_times_mean_free_path_1e-16_ohm_m2": 15.3, "lowest_plasma_frequency_eV": 2.78, "highest_plasma_frequency_eV": 3.36, "resistivity_times_mean_free_path_along_best_axis_1e-16_ohm_m2": 14.0, "resistivity_times_mean_free_path_along_worst_axis_1e-16_ohm_m2": 19.0, "spin_polarisation_of_current_percent": 8}, "structure": {"cell": {"a": 4.849, "c": 24.235}, "sites": [["Ca", "6c", 0, 0, 0.14], ["Sc", "3a", 0, 0, 0], ["Ni", "3b", 0, 0, 0.5], ["Ni", "6c", 0, 0, 0.3328], ["Ni", "18h", 0.166, 0.834, 0.4127]], "relaxed_in": "r²SCAN", "starting_structure": "a calculated one from the Alexandria database"}, "ground_state": {"method": "r²SCAN", "program": "dft", "energy_above_hull_meV_per_atom": 32, "magnetic_order": "ferromagnetic", "kind_of_order_is_decided_in_this_method": false}, "notes_on_the_results": {"notes": ["The plasma frequency is 3.36 eV in the ab plane and 2.78 along c, with a root mean square of 3.17.", "The resistivity times λ is 14.0 × 10⁻¹⁶ Ω m² in the ab plane and 19.0 along c, with a harmonic mean of 15.3.", "The mean plasma frequency is 2.34 eV for the majority spin and 2.15 eV for the minority spin, which add in squares. In these sums the two spins have 0.20 and 0.44 states per eV and atom, with root-mean-square velocities of 3.81 and 2.35 × 10⁵ m/s. With one relaxation time, the current's spin polarisation is 8%, in favour of the majority spin.", "The remaining notes are on the crystal's structure and ground state.", "The magnetic order is undecided, since the lowest states are too close to rank with confidence. DFT often gives a metal weak moments that the real one lacks, so this one's may not be real."]}, "run_times": {"this_property": ["r²SCAN single point with band energies, 5 runs (12 atoms, 578 k-points, spin-polarised): from 20 s (bands at 144 k-points) to 90 s (bands at 320 k-points) on 16 vCPUs, summing to 3.8 min.", "BoltzTraP2, band interpolation and Boltzmann transport, 3 runs (12 atoms): from 6 s (18 bands, 58 irreducible k-points) to 9 s (19 bands, 396 irreducible k-points) on 4 vCPUs (Intel Xeon), summing to 21 s.", "Together these used 62 vCPU-minutes."]}}